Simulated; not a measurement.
{"series": "On fluorinated α-Al₂O₃(0001), with 10.2 F per nm², a compound of Al hands one CH₃ to one Al atom, and leaves with one of the surface's halogen atoms", "what_changes": "the ligands that stay", "about": "These values are gathered from the members' own records, and the series may have further members that aren't given here. A pair of members is compared in the methods that have both. The methods disagree on it if two put it in opposite orders, each by more than any stated margin, and it's otherwise too close to tell if one is within that margin. Signs are counted likewise. A percentage is null where the mean size is within the margin. Agreement between methods doesn't show that they're right.", "quantities": [{"quantity": "the largest rise on the whole way from the reactants to the products, any desorption included, in eV", "methods_and_checks": ["A model of a step in thermal atomic layer etching. Materials and reagents are varied systematically, so this pair needn't be a known or workable etch. A star marks what is bound to the surface. Each gas is the one written molecule, though some would condense or form dimers, as those of Al and Ga do strongly. Plane-wave PAW DFT on slabs in the DFT code, with no zero-point terms. A learned potential proposed the structures, r²SCAN+rVV10 converged them, and any other method is a single point on those. This sort missed our check against the temperatures at which chlorosilanes begin to exchange Cl for F on fluoride powders, which tests only an order. Over 14 cases, the path's highest point over the free reagent in r²SCAN+rVV10 put 16 of 22 like pairs (73%) in the measured order, where the mark was 75% and chance gives 50%. No other reagent or sort of surface was tested. Si(CH₃)₄, which doesn't react, lay above SiCl₄ on 5 of the 5 fluorides that have both values, where the mark was 5 of 6. No single step's measured barrier was found. RPBE has no dispersion term, so can put a state that dispersion binds, as it does a large adsorbed molecule, far too high. The methods' agreement is therefore also counted without it. A search with twice the effort and another seed led DFT to a highest saddle or a product over 0.1 eV lower in 8 of 28 repeated cases (by up to 1.19 eV), and to another sort of outcome in 3. On bare oxides alone, it found a lower one in 4 of 7. "], "members": [{"member": "Al(CH₃)₃", "note": "F* + Al(CH₃)₃ → CH₃* + AlF(CH₃)₂. Al goes to a terminal F of the same Al atom. The Al–F bond is already made at the path's start, and its forming may have a barrier. In r²SCAN+rVV10 this path's own products lie 0.9 eV above the saddle. It's on the prepared surface, which can rebuild to a lower form. In r²SCAN+rVV10 it is the leaving molecule's desorption (with any later settling of the surface), after the exchange, from the most strongly bound state that a separate search found, into which no path was calculated. Along the path alone it's 1.21 eV. Its own record lists a doubt.", "r²SCAN+rVV10": 2.0, "HSE06-D3(BJ)": 1.95, "rev-vdW-DF2": 1.72, "RPBE": 1.03, "ωB97M-V": 1.94}, {"member": "AlCl(CH₃)₂", "note": "F* + AlCl(CH₃)₂ → CH₃* + AlFCl(CH₃). Al goes to a terminal F of the same Al atom. The Al–F bond is already made at the path's start, and its forming may have a barrier. In r²SCAN+rVV10 this path's own products lie 1.1 eV above the saddle. It's on the prepared surface, which can rebuild to a lower form. In r²SCAN+rVV10 it is the leaving molecule's desorption (with any later settling of the surface), after the exchange, from the most strongly bound state that a separate search found, into which no path was calculated. Along the path alone it's 1.81 eV. Its own record lists a doubt.", "r²SCAN+rVV10": 1.93, "HSE06-D3(BJ)": 1.88, "rev-vdW-DF2": 1.63, "RPBE": 0.95, "ωB97M-V": 1.86}], "agreement": {"margin": 0.03, "all methods but RPBE": {"on_each_member's_sign": {"agree": 2, "disagree": 0}, "on_each_pair's_order": {"agree": 1, "disagree": 0}}, "all methods": {"on_each_member's_sign": {"agree": 2, "disagree": 0}, "on_each_pair's_order": {"agree": 1, "disagree": 0}}, "HSE06-D3(BJ) against r²SCAN+rVV10": {"on_each_member's_sign": {"agree": 2, "disagree": 0}, "on_each_pair's_order": {"agree": 1, "disagree": 0}, "mean_difference": -0.05, "mean_absolute_difference_as_percent_of_the_mean_size": 2.5, "mean_absolute_difference_in_changes_between_members_as_percent_of_their_mean_size": 0.0}, "rev-vdW-DF2 against r²SCAN+rVV10": {"on_each_member's_sign": {"agree": 2, "disagree": 0}, "on_each_pair's_order": {"agree": 1, "disagree": 0}, "mean_difference": -0.29, "mean_absolute_difference_as_percent_of_the_mean_size": 14.8, "mean_absolute_difference_in_changes_between_members_as_percent_of_their_mean_size": 28.6}, "ωB97M-V against r²SCAN+rVV10": {"on_each_member's_sign": {"agree": 2, "disagree": 0}, "on_each_pair's_order": {"agree": 1, "disagree": 0}, "mean_difference": -0.065, "mean_absolute_difference_as_percent_of_the_mean_size": 3.3, "mean_absolute_difference_in_changes_between_members_as_percent_of_their_mean_size": 14.3}, "RPBE against r²SCAN+rVV10": {"on_each_member's_sign": {"agree": 2, "disagree": 0}, "on_each_pair's_order": {"agree": 1, "disagree": 0}, "mean_difference": -0.975, "mean_absolute_difference_as_percent_of_the_mean_size": 49.6, "mean_absolute_difference_in_changes_between_members_as_percent_of_their_mean_size": 14.3}}}, {"quantity": "the reaction energy, in eV", "methods_and_checks": ["A model of a step in thermal atomic layer etching. Materials and reagents are varied systematically, so this pair needn't be a known or workable etch. A star marks what is bound to the surface. Each gas is the one written molecule, though some would condense or form dimers, as those of Al and Ga do strongly. Plane-wave PAW DFT on slabs in the DFT code, with no zero-point terms. A learned potential proposed the structures, r²SCAN+rVV10 converged them, and any other method is a single point on those. This sort missed our check against the temperatures at which chlorosilanes begin to exchange Cl for F on fluoride powders, which tests only an order. Over 14 cases, the path's highest point over the free reagent in r²SCAN+rVV10 put 16 of 22 like pairs (73%) in the measured order, where the mark was 75% and chance gives 50%. No other reagent or sort of surface was tested. Si(CH₃)₄, which doesn't react, lay above SiCl₄ on 5 of the 5 fluorides that have both values, where the mark was 5 of 6. No single step's measured barrier was found. RPBE has no dispersion term, so can put a state that dispersion binds, as it does a large adsorbed molecule, far too high. The methods' agreement is therefore also counted without it. A search with twice the effort and another seed led DFT to a highest saddle or a product over 0.1 eV lower in 8 of 28 repeated cases (by up to 1.19 eV), and to another sort of outcome in 3. On bare oxides alone, it found a lower one in 4 of 7. "], "members": [{"member": "Al(CH₃)₃", "note": "F* + Al(CH₃)₃ → CH₃* + AlF(CH₃)₂. It's on the prepared surface, which can rebuild to a lower form. Its own record lists a doubt.", "r²SCAN+rVV10": -0.43, "HSE06-D3(BJ)": -0.47, "rev-vdW-DF2": -0.48, "RPBE": -0.39, "ωB97M-V": -0.48}, {"member": "AlCl(CH₃)₂", "note": "F* + AlCl(CH₃)₂ → CH₃* + AlFCl(CH₃). It's on the prepared surface, which can rebuild to a lower form. Its own record lists a doubt.", "r²SCAN+rVV10": -0.27, "HSE06-D3(BJ)": -0.31, "rev-vdW-DF2": -0.32, "RPBE": -0.23, "ωB97M-V": -0.31}], "agreement": {"margin": 0.03, "all methods but RPBE": {"on_each_member's_sign": {"agree": 2, "disagree": 0}, "on_each_pair's_order": {"agree": 1, "disagree": 0}}, "all methods": {"on_each_member's_sign": {"agree": 2, "disagree": 0}, "on_each_pair's_order": {"agree": 1, "disagree": 0}}, "HSE06-D3(BJ) against r²SCAN+rVV10": {"on_each_member's_sign": {"agree": 2, "disagree": 0}, "on_each_pair's_order": {"agree": 1, "disagree": 0}, "mean_difference": -0.04, "mean_absolute_difference_as_percent_of_the_mean_size": 11.4, "mean_absolute_difference_in_changes_between_members_as_percent_of_their_mean_size": 0.0}, "rev-vdW-DF2 against r²SCAN+rVV10": {"on_each_member's_sign": {"agree": 2, "disagree": 0}, "on_each_pair's_order": {"agree": 1, "disagree": 0}, "mean_difference": -0.05, "mean_absolute_difference_as_percent_of_the_mean_size": 14.3, "mean_absolute_difference_in_changes_between_members_as_percent_of_their_mean_size": 0.0}, "ωB97M-V against r²SCAN+rVV10": {"on_each_member's_sign": {"agree": 2, "disagree": 0}, "on_each_pair's_order": {"agree": 1, "disagree": 0}, "mean_difference": -0.045, "mean_absolute_difference_as_percent_of_the_mean_size": 12.9, "mean_absolute_difference_in_changes_between_members_as_percent_of_their_mean_size": 6.3}, "RPBE against r²SCAN+rVV10": {"on_each_member's_sign": {"agree": 2, "disagree": 0}, "on_each_pair's_order": {"agree": 1, "disagree": 0}, "mean_difference": 0.04, "mean_absolute_difference_as_percent_of_the_mean_size": 11.4, "mean_absolute_difference_in_changes_between_members_as_percent_of_their_mean_size": 0.0}}}]}